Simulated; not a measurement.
{"formula": "Ni5AlB2", "space_group": "Immm", "property": "electric field gradients and quadrupole couplings", "method": {"name": "r²SCAN", "program": "our DFT code", "known_error": "In our tests on 74 crystals, 83 quadrupole couplings of various elements lay typically 10% from the measured ones, and within 25% four times in five, though small ones can be far off."}, "notes": ["The gradients are for atoms at rest. Vzz is the tensor's principal value of largest size. A coupling is the size of eQVzz/h, for the isotope's tabulated quadrupole moment Q (Stone, IAEA, INDC(NDS)-0833, 2021). A site's number counts its element's sites in the structure's order."], "caution": "Some of these results are doubtful; see the notes after them.", "structure": {"cell": {"a": 3.092, "b": 5.04, "c": 10.228}, "sites": [["Ni", "2a", 0, 0, 0], ["Ni", "8l", 0, 0.2547, 0.3477], ["Al", "2d", 0.5, 0, 0.5], ["B", "4i", 0, 0, 0.1973]], "relaxed_in": "r²SCAN", "starting_structure": "a calculated one from the Alexandria database"}, "values": {"sites": {"Ni1": {"Vzz_1e21_V_per_m2": -1.38, "asymmetry": 0.15, "isotope": "61Ni", "quadrupole_coupling_size_MHz": 5.41, "highest_NQR_line_MHz": 2.71}, "Ni2": {"Vzz_1e21_V_per_m2": -2.58, "asymmetry": 0.13, "isotope": "61Ni", "quadrupole_coupling_size_MHz": 10.1, "highest_NQR_line_MHz": 5.07}, "Al": {"Vzz_1e21_V_per_m2": -1.27, "asymmetry": 0.75, "Vzz_axis": "along b (towards a neighbouring Ni)", "isotope": "27Al", "quadrupole_coupling_size_MHz": 4.5, "highest_NQR_line_MHz": 1.24}, "B": {"Vzz_1e21_V_per_m2": -0.37, "asymmetry": 0.24, "isotope": "11B", "quadrupole_coupling_size_MHz": 0.363, "highest_NQR_line_MHz": 0.183}}}, "ground_state": {"method": "r²SCAN", "program": "our DFT code", "energy_above_hull_meV_per_atom": 86, "magnetic_order": "none"}, "notes_on_the_results": {"notes": ["By Löwdin's projections, Al's p orbital along the axis of Vzz holds 0.85 electrons, and the two across it 0.77 each on average. These counts move charge from anions to cations, so they compare only between sites with like neighbours, and to about 0.03 electron. In our tests an imbalance of under 0.2 electron followed the gradient poorly.", "The gradient at Ni1 and Ni2 is less sure than the known error says. In our repeats of gradients over 0.3 × 10²¹ V/m² that passed our other checks, our DFT code's and VASP's sizes differed by over a quarter at 17 of 48 sites of Ni and 12 of 44 of Ir, against 4% of all others.", "At Ni1, Ni2 and B, a coarser mesh of k-points may change the gradient by up to a quarter, or by 0.04 × 10²¹ V/m² where it is small."]}, "run_times": {"this_property": ["Our DFT code, r²SCAN single point with electric field gradients, 2 runs (8 atoms): 13 s (3,000 k-points) and 21 s (5,184 k-points) on 16 vCPUs (AMD EPYC).", "Our DFT code, r²SCAN single point (8 atoms, 1,080 k-points): 29 s on 4 vCPUs (AMD EPYC).", "Together these used 11 vCPU-minutes."]}}